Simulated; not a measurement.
{"formula": "Zn2AsPO7", "space_group": "Cm", "property": "surface energy and band edges", "of": {"face": "(0 1 0)", "termination": "Zn, with O at 1.16 Å beneath it as cut"}, "method": {"name": "r²SCAN on a slab, with HSE06 for the band edges that are marked so", "program": "dft", "known_error": "In our tests on ten faces, ionisation energies were on average 0.4 eV off in HSE06 and 0.8 in r²SCAN, and up to 1.1 and 1.7 too low (MgO), and seven faces' affinities 0.3 and 0.4 eV off on average, and up to 0.9 and 1.2; the surface energy is untested."}, "notes": ["The cut isn't flat, but goes round some atoms.", "The slab is bare and stoichiometric. A learned potential (PET-OMat) chose its cut and starting positions, from which r²SCAN relaxed it, with its middle held. A reconstruction may have been missed.", "The remaining notes are on the crystal's structure and ground state.", "The gap in r²SCAN is typically 20 to 30% too narrow, by our tests."], "caution": "Some of these results are doubtful; see the notes after them.", "values": {"surface_energy_J_per_m2": 0.97, "ionisation_energy_eV": 7.0, "electron_affinity_eV": 3.64, "ionisation_energy_hse06_eV": 7.91, "electron_affinity_hse06_eV": 3.18, "gap_at_face_eV": 3.36, "tensile_surface_stress_averaged_over_directions_N_per_m": -2.7, "outer_atoms_move_out_from_slab_middle_A": {"Zn": -1.21}}, "structure": {"cell": {"a": 6.682, "b": 8.31, "c": 4.726, "beta": 106.42}, "sites": [["Zn", "4b", 0, 0.1927, 0], ["As", "2a", 0.258, 0, 0.6182], ["P", "2a", 0.6954, 0, 0.4389], ["O", "2a", 0.0975, 0, 0.2756], ["O", "2a", 0.5096, 0, 0.5876], ["O", "2a", 0.8853, 0, 0.7164], ["O", "4b", 0.1893, 0.3481, 0.2607], ["O", "4b", 0.2527, 0.1678, 0.8145]], "relaxed_in": "r²SCAN", "starting_structure": "a calculated one from the Open Quantum Materials Database", "slab": {"atoms": 55, "thickness_A": 20.8, "surface_cell": {"a": 4.73, "b": 6.68, "gamma": 73.6}}}, "ground_state": {"method": "r²SCAN", "program": "dft", "energy_above_hull_meV_per_atom": 13, "magnetic_order": "none"}, "notes_on_the_results": {"notes": ["Relaxing moves Zn atoms by up to 1.3 Å, so the values are of a face that has rearranged, and may no longer end as it was cut.", "The cut breaks 19.8 Zn–O (2.05 to 2.12 Å) bonds per nm², besides 6.6 Zn–O (2.72 Å) contacts, for the two new faces together."]}, "run_times": {"this_property": ["The learned potential PET-OMat, first guess at the structure, which DFT may not use (11 atoms): 7 s on 4 vCPUs (AMD EPYC).", "The learned potential PET-OMat, screening and relaxations of candidate slabs, 4 runs (at most 128 atoms): from 2.2 min (1 face) to 9.1 min (13 faces) on 16 vCPUs (AMD EPYC), summing to 18 min.", "r²SCAN single point, 8 runs: from 20 s (55 atoms, 15 k-points, cell with vacuum) to 4.6 min (110 atoms, 63 k-points, cell with vacuum) on 16 vCPUs (AMD EPYC), summing to 13 min.", "r²SCAN single point, 6 runs: from 11 s (11 atoms, 90 k-points) to 45 s (33 atoms, 15 k-points, cell with vacuum) on 4 vCPUs (AMD EPYC), summing to 2.1 min.", "r²SCAN relaxation in a fixed cell, 2 runs (12 k-points, cell with vacuum): 29 s (33 atoms, 9 steps) and 43 s (55 atoms, 11 steps) on 16 vCPUs (AMD EPYC).", "r²SCAN single point with band energies (55 atoms, 15 k-points, bands at 29 k-points, cell with vacuum): 61 s on 16 vCPUs (AMD EPYC).", "r²SCAN single point with band energies, 2 runs (11 atoms, bands at 1 k-point): 9 s (48 k-points) and 10 s (75 k-points) on 4 vCPUs (AMD EPYC).", "HSE06 single point with band energies (11 atoms, 48 k-points, bands at 1 k-point): 11 s on 16 vCPUs (AMD EPYC).", "HSE06 single point (33 atoms, 6 k-points, cell with vacuum): 41 s on 16 vCPUs (AMD EPYC).", "Together these used 9.2 vCPU-hours.", "These runs were for 4 cuts of its faces together."]}}